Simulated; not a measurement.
{"formula": "Sr4Bi2Sb", "space_group": "I-42d", "property": "relaxed structure and formation energy", "method": {"name": "r²SCAN+rVV10", "program": "our DFT code"}, "notes": ["A learned potential took the relaxation's first steps, and DFT finished it. No distortion of lower symmetry was looked for, except any that an order of spins or orbitals brings, so the crystal may be unstable against one.", "The hull is built from a list of measured and predicted phases of these elements, in the same method. Most of those were relaxed by a learned potential and then loosely by DFT, which in a few left the potential's cell as it was.", "Without spin–orbit coupling, which lowers free atoms of Tl, Pb, Bi and Po, the cohesive energy is too high.", "The states at the Fermi level are averaged over about 0.1 eV.", "Our list of phases has no other structure of this formula, so none was compared."], "caution": "Some of these results are doubtful; see the notes after them.", "structure": {"cell": {"a": 10.033, "c": 10.082}, "sites": [["Sr", "16e", 0.0719, 0.1786, 0.2991], ["Bi", "8d", 0.378, 0.25, 0.125], ["Sb", "4a", 0, 0, 0]], "relaxed_in": "r²SCAN+rVV10", "before_relaxation": {"source": "a calculated one from the Alexandria database", "space_group": "I-42d", "cell": {"a": 10.127, "c": 10.195}, "sites": [["Sr", "16e", 0.0712, 0.1795, 0.2992], ["Bi", "8d", 0.3787, 0.25, 0.125], ["Sb", "4a", 0, 0, 0]]}}, "values": {"formation_energy_eV_per_atom": -1.142, "energy_above_hull_meV_per_atom": 25, "cohesive_energy_eV_per_atom": 3.38, "band_gap_eV": 0.0, "states_at_fermi_level_per_eV_per_atom": 0.79, "unenhanced_sommerfeld_coefficient_mJ_per_K2_per_mol_of_atoms": 1.87, "density_g_per_cm3": 5.83, "volume_Å3_per_atom": 36.25, "magnetic_order": "none", "formation_energy_with_spin_orbit_eV_per_atom": -1.157, "band_gap_with_spin_orbit_eV": 0.0, "states_at_fermi_level_with_spin_orbit_per_eV_per_atom": 0.47, "dimensions_of_bonding": 3, "is_polar": false, "nearest_neighbours_Å": {"Sr–Sb": 3.34, "Sr–Bi": 3.37}, "neighbours": {"Sr": "2 Sb at 3.34 and 3.58 Å, 4 Bi at 3.37 to 3.61 Å and 3 Sr (1 at 3.79, 1 at 3.86 and 1 at 3.89 Å)", "Bi": "8 Sr at 3.37 to 3.61 Å", "Sb": "8 Sr (4 at 3.34 and 4 at 3.58 Å)"}, "lowest_mixture_of_other_formulas": [{"formula": "Sr4Bi3", "space_group": "Pbam", "share_of_atoms": 0.667, "formation_energy_eV_per_atom": -1.121, "structure_is_by_analogy": true}, {"formula": "Sr4Sb3", "space_group": "Pbam", "share_of_atoms": 0.333, "formation_energy_eV_per_atom": -1.261, "structure_is_from": "OQMD"}], "energy_above_that_mixture_meV_per_atom": 25}, "notes_on_the_results": {"notes": ["The values with spin–orbit coupling rest on a further run, with no atom moved. All the others leave it out. In our tests on six compounds, our DFT code and VASP differed by 0.01 eV per atom on average in the coupling's effect on the formation energy. The coupling's change in the states at the Fermi level is only rough, above all near a band's edge, since its tetrahedra aren't corrected for the bands' curvature.", "The formation energy is relative to fcc Sr (ferromagnetic in r²SCAN+rVV10, unlike the real metal; the moments lower that metal by about 8 meV per Sr atom), rhombohedral Bi and rhombohedral Sb.", "The Sr₄Bi₃ in the mixture lies 22 meV per atom below a measured form, which is in space group I-43d (COD 4344124).", "The relaxed crystal is itself among the listed phases, one from Alexandria.", "No lower state came from starting with parallel or opposed spins.", "Spin–orbit coupling's change in the states at the Fermi level is so large that it may come from a sharp peak in the density of states, and is then unreliable."], "on_the_method": {"known_error": "On compounds with a large volume per atom in our tests, it missed measured formation enthalpies by 0.06 eV per atom and volumes by 1.7% on average. Its competing phases and elements may have used any of our builds. Put on one zero, their energies agreed within 0.13 meV per atom in nine of ten, but about one magnetic run in fifty ended in another state."}}, "run_times": {"relaxation_and_ground_state": ["The learned potential PET-MAD, first guess at the structure, which DFT may not use (14 atoms): 14 s on 4 vCPUs (AMD EPYC).", "Our DFT code, r²SCAN+rVV10 single point, 2 runs (14 atoms): 17 s (4×4×4 k-mesh, light settings) and 33 s (3×3×3 k-mesh, spin-polarised) on 4 vCPUs (AMD EPYC).", "Our DFT code, r²SCAN+rVV10 single point, 7 runs (spin-polarised, light settings): from 10 s (14 atoms, 4×4×4 k-mesh) to 34 s (28 atoms, 32 k-points) on 16 vCPUs (AMD EPYC), summing to 2.4 min.", "Our DFT code, r²SCAN+rVV10 relaxation, 2 runs (14 atoms): 19 s (192 k-points, 2 steps) and 20 s (72 k-points, 5 steps) on 16 vCPUs (AMD EPYC).", "Our DFT code, r²SCAN+rVV10 single point with band energies (14 atoms, 96 k-points, bands at 59 k-points): 26 s on 16 vCPUs (AMD EPYC).", "Our DFT code, r²SCAN+rVV10 single point with density of states (14 atoms, 32 k-points, 256-point k-mesh for the density of states): 13 s on 16 vCPUs (AMD EPYC).", "Our DFT code, r²SCAN+rVV10+SOC single point with density of states (14 atoms, 32 k-points, 256-point k-mesh for the density of states): 42 s on 16 vCPUs (AMD EPYC).", "Together these used 75 vCPU-minutes."]}}